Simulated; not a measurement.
{"reaction": "ZrF → Zr + F", "what": "Loss of F from zirconium monofluoride as a radical, in the gas", "about": "Each species is calculated as one uncharged molecule in vacuum, in its lowest form found, whatever its form in a real solid, liquid or vapour. Molecules are chosen to fill series, and some have never been made.", "series": ["Loss of F from MF as a radical, in the gas", "Loss of X from ZrX as a radical, in the gas", "Loss of F from ZrFₙ as a radical, in the gas"], "method": {"program": "The DFT code, in Gaussian basis sets, with all electrons and scalar relativity (X2C).", "structures": "Shapes, conformers and spins were searched with the learned potential OrbMol-v2. The lowest few of each spin were then relaxed in PBE0-D3(BJ), which also gave the harmonic vibrations. That used x2c-TZVPPall on C and H, and the energies' basis on other atoms.", "energies": "Single points on those structures, each with a search for lower electronic states, in x2c-TZVPPall (quadruple zeta from K on) with added diffuse functions, and with no counterpoise correction. Open shells are unrestricted, and so is a singlet where that lowers it. Each species has the spin that is lowest in ωB97M-V, which is the main method. ωB97M(2) is a double hybrid. Its second-order term can fail badly for a partly filled d shell, above all in the first row.", "CCSD(T)": "On restricted Hartree–Fock orbitals, in x2c-TZVPPall, plus MP2's change on going to x2c-QZVPPall with added diffuse functions. Hf to Hg instead have cc-pwCVTZ-PP and cc-pwCVQZ-PP, with core potentials. The valence is correlated, with any shells just under it, and the rest is frozen. It isn't extrapolated to a complete basis.", "thermal_terms": "An ideal gas at 1 bar, of rigid rotors with PBE0-D3(BJ)'s unscaled harmonic vibrations. The entropy of modes under about 100 cm⁻¹ is damped by Grimme's formula. Only one conformer counts, so entropies and free energies of floppy molecules are rough. All the methods share these terms, and the spin–orbit shift.", "charges_and_bond_orders": "Intrinsic charges and spin populations come from the DFT code's own form of intrinsic atomic orbitals, and bond orders are Wiberg–Mayer indices in similar orbitals.", "spin_orbit_coupling": "Only degenerate radicals' first-order lowering is counted, from their PBE0 orbitals, or for a free atom from the DFT code's built-in PBE atom."}, "check_against_measurements": "This reaction counts as unchecked, as the check had too few cases like it. On 30 measured transition metals' bond enthalpies (nearly all to F, Cl or methyl, and none of them to Zr or Hf), ωB97M-V is off by a mean of 18 kJ/mol (4.8%), and passes the marks that were set beforehand.", "check_of_the_search": "Of 139 random reactions that were searched again, with 2.5 times the effort and other random starts, 0 of 263 species and 2 of 32 saddles came out over 4 kJ/mol lower. The largest fall in a barrier was 41 kJ/mol (13%). The reaction enthalpies moved by a mean of 0.1 kJ/mol (0.04%). That leaves out 1 whose repeat hadn't ended.", "doubts": ["Zr has a degenerate ground state, whose spin–orbit lowering (about 9 kJ/mol to first order) is treated only roughly, and may be missed in part or wholly. Every method shares that error.", "Some of these results are doubtful; see the notes after them."], "products_less_reactants": {"enthalpy_at_298_K_kJ_per_mol": {"ωB97M-V": 615.1, "PBE0-D3(BJ)": 613.1, "r²SCAN-D4": 627.5, "ωB97M(2)": 616.4, "CCSD(T)": 616.4}, "agreement": "The 5 values agree on its sign. They span 14 kJ/mol, or 2% of ωB97M-V's.", "its_parts_kJ_per_mol": {"ωB97M-V electronic energy": 621.9, "spin–orbit shift": -6.7, "PBE0-D3(BJ) zero-point energy": -4.1, "heating to 298 K": 4.0}, "PBE0-D3(BJ)_entropy_at_298_K_J_per_mol_K": 102, "ωB97M-V_Gibbs_energy_at_1_bar_kJ_per_mol": {"298 K": 585, "500 K": 564, "700 K": 542}, "D3(BJ)_dispersion's_part_of_PBE0's_value_kJ_per_mol": 1.4}, "the_broken_bond_in_PBE0-D3(BJ)": {"ligand": "F", "distances_Å": {"Zr–F": 1.853}, "bond_order": 1.05, "relaxed_force_constant_N_per_m": 441, "ligand's_intrinsic_charge_e": -0.42, "ligand's_Bader_charge_e": -0.7, "electronic_energy_to_part_the_unrelaxed_fragments_kJ_per_mol": 619, "their_relaxation_afterwards_kJ_per_mol": {"the rest": 0, "the ligand": 0}}, "ceilings_on_the_rate": {"method": "A rough ceiling, as no path was searched: the equilibrium constant, times the rate at which the two products would rejoin if every collision of hard spheres 5 Å across did so, and at most kT/h. A barrier to rejoining, a change of spin or the need to line up makes the real rate lower, perhaps by powers of ten. It's the forward rate alone, in the high-pressure limit, so a small molecule at a reactor's pressure can be far slower, and a surface far faster. The rates aren't checked against measurements, and an error of 10 kJ/mol changes one 8-fold at 300 °C. The methods share their entropies, whose error can be tenfold too, and isn't in the spread.", "200 °C": {"log10_of_the_rate_per_s": {"ωB97M-V": -52.6, "PBE0-D3(BJ)": -52.3, "r²SCAN-D4": -53.9, "ωB97M(2)": -52.7, "CCSD(T)": -52.7}, "spread_across_methods_in_powers_of_ten": 1.6, "in_ωB97M-V": {"set_by": "the products' parting", "ΔH_kJ_per_mol": 617, "log10_of_the_prefactor_of_exp(−ΔH/RT)_per_s": 15.6}}, "300 °C": {"log10_of_the_rate_per_s": {"ωB97M-V": -40.7, "PBE0-D3(BJ)": -40.5, "r²SCAN-D4": -41.8, "ωB97M(2)": -40.8, "CCSD(T)": -40.8}, "spread_across_methods_in_powers_of_ten": 1.3, "in_ωB97M-V": {"set_by": "the products' parting", "ΔH_kJ_per_mol": 618, "log10_of_the_prefactor_of_exp(−ΔH/RT)_per_s": 15.7}}, "400 °C": {"log10_of_the_rate_per_s": {"ωB97M-V": -32.4, "PBE0-D3(BJ)": -32.2, "r²SCAN-D4": -33.3, "ωB97M(2)": -32.5, "CCSD(T)": -32.5}, "spread_across_methods_in_powers_of_ten": 1.1, "in_ωB97M-V": {"set_by": "the products' parting", "ΔH_kJ_per_mol": 619, "log10_of_the_prefactor_of_exp(−ΔH/RT)_per_s": 15.7}}}, "species": [{"species": "ZrF", "name": "zirconium monofluoride", "formula": "FZr", "spin": "doublet", "⟨S²⟩_in_ωB97M-V": 0.783, "spins_tried": ["doublet", "quartet"], "electronic_energies_of_other_low_spins_over_this_one_kJ_per_mol": {"quartet": {"ωB97M-V": 15.0, "PBE0-D3(BJ)": -10.5, "r²SCAN-D4": -9.5, "ωB97M(2)": 16.1}}, "starts_relaxed": {"by the learned potential": 18, "by DFT, until clearly higher": 2}, "in_PBE0-D3(BJ)": {"bonds_to_the_centre": [{"ligand": "F", "count": 1, "distances_Å": {"Zr–F": 1.853}, "bond_order": 1.05, "relaxed_force_constant_N_per_m": 441, "ligand's_intrinsic_charge_e": -0.42}], "centre's_charge_e": {"intrinsic": 0.42, "Bader": 0.7}, "centre's_intrinsic_spin_population": 1.02, "dipole_moment_D": 1.97, "highest_filled_level_eV": -4.79, "orbital_gap_eV": 2.67, "zero_point_energy_kJ_per_mol": 4.1, "entropy_at_298_K_J_per_mol_K": 238, "strongest_harmonic_infrared_bands_[cm⁻¹,km/mol]": [[690, 118]], "atoms_Å": "Zr 0.000 0.000 0.000; F -1.421 0.577 1.040"}}, {"species": "Zr", "name": "zirconium atom", "formula": "Zr", "spin": "triplet", "⟨S²⟩_in_ωB97M-V": 2.003, "spins_tried": ["singlet", "triplet", "quintet"], "electronic_energies_of_other_low_spins_over_this_one_kJ_per_mol": {"quintet": {"ωB97M-V": 36.9, "PBE0-D3(BJ)": -5.9, "r²SCAN-D4": -18.3, "ωB97M(2)": 46.5}, "broken-symmetry singlet (a mixture of spins, with ⟨S²⟩ = 1.00 in ωB97M-V)": {"ωB97M-V": 29.2, "PBE0-D3(BJ)": 21.2, "r²SCAN-D4": 18.5, "ωB97M(2)": 30.2}}, "in_PBE0-D3(BJ)": {"centre's_intrinsic_spin_population": 2.0, "dipole_moment_D": 0.0, "highest_filled_level_eV": -4.56, "orbital_gap_eV": 2.56, "zero_point_energy_kJ_per_mol": 0.0, "entropy_at_298_K_J_per_mol_K": 181, "atoms_Å": "Zr 0.000 0.000 0.000"}}, {"species": "F", "name": "fluorine atom", "formula": "F", "smiles": "[F]", "spin": "doublet", "⟨S²⟩_in_ωB97M-V": 0.752}], "notes_on_the_results": {"doubts": ["The methods disagree on the spin of ZrF: the quartet is lower in PBE0-D3(BJ) and r²SCAN-D4. Every value is for the doublet.", "The methods disagree on the spin of Zr: the quintet is lower in PBE0-D3(BJ) and r²SCAN-D4. Every value is for the triplet."]}, "run_times": ["search over shapes, conformers and spins, with the learned potential OrbMol-v2 (2 atoms): 9 s on 4 vCPUs (AMD EPYC).", "PBE0-D3(BJ) relaxations and vibrations, in the DFT code, 3 runs (1 to 2 atoms): 4 to 178 s each on 4 vCPUs (AMD EPYC).", "single points in four functionals, with PBE0's charges and bond orders, in the DFT code, 6 runs (1 to 2 atoms): 3 to 191 s each on 4 vCPUs (AMD EPYC).", "PBE0 single points without and with spin–orbit coupling, in the DFT code, 3 runs (1 to 2 atoms): 3 to 57 s each on 4 vCPUs (AMD EPYC).", "CCSD(T) in a triple-zeta basis, and MP2 in a quadruple-zeta one, in the DFT code, 3 runs (1 to 2 atoms): 4 to 42 s each on 4 vCPUs (AMD EPYC).", "PBE0-D3(BJ) single points of the two unrelaxed fragments, in the DFT code (1 atoms): 14 s on 4 vCPUs (AMD EPYC)."]}